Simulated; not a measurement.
{"formula": "RbCaTiF6", "space_group": "Imma", "property": "effective masses", "method": {"name": "r²SCAN+U without spin–orbit coupling or phonons, as the bare bands' conductivity masses, averaged over each edge's carriers at 300 K", "program": "The DFT code and BoltzTraP2 26.3.1"}, "notes": ["A carrier's mass is the harmonic mean over directions.", "The distance to the next band is the least at one k-point, among the states within 0.1 eV of the edge.", "A density-of-states mass is that of one band with both spins which would hold as many carriers.", "The moments are held in their order, which a real crystal may have lost at 300 K. Another order, even of nearly the same energy, can halve or double a heavy mass.", "Values are capped at 50 mₑ. A heavier mass is only rough, and the interpolation's noise can make it far too light.", "These masses can depend strongly on the U, and with the same U two codes differed by a quarter in one of our tests. Real carriers in such a crystal may hop as small polarons, which are left out.", "Coordinates of k are in the reciprocal axes of the conventional cell.", "The remaining notes are on the crystal's structure and ground state.", "In our tests on five chlorides and bromides, the gap in r²SCAN with a U was up to 1.5 eV too narrow. We have tested no fluoride, whose gap may be several eV too narrow.", "r²SCAN+U can choose the wrong magnetic order, or give one to a crystal that really has none.", "A U can give moments to a compound with one d electron that really has none, as it does the metal SrVO₃, and VO₂, whose ions really pair."], "caution": "Some of these results are doubtful; see the notes after them.", "values": {"electron_mass_mₑ": 12, "electron_masses_by_direction_mₑ": {"along a": 4.1, "along c": "over 50", "along b": "over 50"}, "electron_density_of_states_mass_mₑ": 11, "effective_density_of_conduction_states_at_300_K_per_cm3": 9.4e+20, "conduction_bottom_at": "zone-boundary point k = (0, 0, 1)", "distance_to_the_next_conduction_band_of_its_spin_eV": 0.1, "distance_to_the_conduction_bottom_of_the_other_spin_eV": 0.59, "hole_mass_mₑ": "over 50", "hole_masses_by_direction_mₑ": {"along a": 37, "along c": "over 50", "along b": "over 50"}, "hole_density_of_states_mass_mₑ": 25, "effective_density_of_valence_states_at_300_K_per_cm3": 3.1e+21, "valence_top_at": "zone-boundary point k = (0, 0, 1)", "distance_to_the_next_valence_band_of_its_spin_eV": 0.0, "distance_to_the_valence_top_of_the_other_spin_eV": "over 3"}, "structure": {"cell": {"a": 7.429, "b": 7.596, "c": 10.23}, "sites": [["Rb", "4e", 0, 0.25, 0.6], ["Ca", "4a", 0, 0, 0], ["Ti", "4c", 0.25, 0.25, 0.25], ["F", "4e", 0, 0.25, 0.1747], ["F", "4e", 0, 0.25, 0.8907], ["F", "16j", 0.225, 0.0647, 0.3801]], "relaxed_in": "r²SCAN+U (U = 1.4 eV on Ti)", "starting_structure": "a calculated one from the Alexandria database"}, "ground_state": {"method": "r²SCAN+U", "program": "dft", "energy_above_hull_meV_per_atom": 55, "magnetic_order": "ferromagnetic", "kind_of_order_is_decided_in_this_method": false}, "notes_on_the_results": {"notes": ["Electrons, whose edge lies at the zone-boundary point k = (0, 0, 1): 4.13 mₑ along a, 870 along c and 900 along b, with a harmonic mean of 12.3. Their density-of-states mass, that of one band with both spins which would hold as many carriers as all their valleys do, is 11.2 mₑ. At the edge's own wavevector, the next band of its spin lies 0.24 eV higher. Among the states within 0.1 eV of the edge, that vertical distance falls to about 0.10 eV. The other spin's edge lies about 0.59 eV higher.", "Holes, whose edge lies at the zone-boundary point k = (0, 0, 1): 37.0 mₑ along a, 270 along c and 270 along b, with a harmonic mean of 87. Their density-of-states mass, that of one band with both spins which would hold as many carriers as all their valleys do, is 24.5 mₑ. At the edge's own wavevector, the next band of its spin lies 0.06 eV lower. Among the states within 0.1 eV of the edge, that vertical distance falls to zero. The other spin's edge lies about 3.99 eV lower.", "The remaining notes are on the crystal's structure and ground state.", "The magnetic order is undecided, since the lowest states are too close to rank with confidence."], "on_the_method": {"known_error": "We have no test on magnets or on bands as narrow as its electrons' and holes', whose masses depend strongly on the functional and the U, and whose real carriers often hop as small polarons."}}, "run_times": {"this_property": ["r²SCAN+U single point with band energies, 6 runs (18 atoms, 128 k-points, spin-polarised): from 7 s (bands at 1 k-point) to 72 s (bands at 320 k-points) on 16 vCPUs, summing to 4.1 min.", "BoltzTraP2, band interpolation and Boltzmann transport (18 atoms, 6 bands, 400 irreducible k-points): 5 s on 4 vCPUs (Intel Xeon).", "Together these used 65 vCPU-minutes."]}}